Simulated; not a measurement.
{"formula": "SiH2SeS", "space_group": "P1", "property": "relaxed structure and formation energy", "method": {"name": "r²SCAN+rVV10", "program": "dft", "known_error": "On layered crystals in our tests, it missed measured formation enthalpies by 0.08 eV per atom and volumes by 1.9% on average. Its competing phases and elements may have used any of our builds. Put on one zero, their energies agreed within 0.13 meV per atom in nine of ten, but about one magnetic run in fifty ended in another state."}, "notes": ["A learned potential took the relaxation's first steps, and DFT finished it. No distortion of lower symmetry was looked for, except any that an order of spins or orbitals brings, so the crystal may be unstable against one.", "The hull is built from a list of measured and predicted phases of these elements, in the same method. Most of those were relaxed by a learned potential and then loosely by DFT, which in a few left the potential's cell as it was.", "The formation energy leaves out zero-point energy, which matters with so much hydrogen.", "A label such as H1 counts that element's sites, in the structure's order.", "Our list of phases has no other structure of this formula, so none was compared."], "caution": "Some of these results are doubtful; see the notes after them.", "structure": {"cell": {"a": 3.413, "b": 3.513, "c": 7.951, "alpha": 102.58, "beta": 102.25, "gamma": 90.76}, "sites": [["Si", "1a", 0, 0, 0], ["H", "1a", 0.6777, 0.2089, 0.5333], ["H", "1a", 0.8066, 0.325, 0.4954], ["Se", "1a", 0.0987, 0.5962, 0.1927], ["S", "1a", 0.4118, 0.9107, 0.8238]], "relaxed_in": "r²SCAN+rVV10", "before_relaxation": {"source": "a calculated one from the Alexandria database", "space_group": "P1", "cell": {"a": 3.428, "b": 3.541, "c": 8.711, "alpha": 99.99, "beta": 99.57, "gamma": 93.51}, "sites": [["Si", "1a", 0, 0, 0], ["H", "1a", 0.6731, 0.232, 0.5394], ["H", "1a", 0.7756, 0.3301, 0.4851], ["Se", "1a", 0.0807, 0.5795, 0.1751], ["S", "1a", 0.428, 0.9262, 0.8406]]}}, "values": {"formation_energy_eV_per_atom": -0.322, "energy_above_hull_meV_per_atom": 57, "cohesive_energy_eV_per_atom": 3.38, "band_gap_eV": 1.04, "gap_is_direct": false, "least_direct_gap_eV": 1.51, "density_g_per_cm3": 2.58, "volume_Å3_per_atom": 18.15, "magnetic_order": "none", "dimensions_of_bonding": 2, "is_polar": true, "nearest_neighbours_Å": {"H–H": 0.75, "Si–S": 2.17, "Si–Se": 2.28}, "neighbours": {"Si": "2 S at 2.17 Å and 2 Se at 2.28 Å [SiS₂Se₂ tetrahedron, angles 101 to 114°]", "H1": "1 H at 0.75 Å", "H2": "1 H at 0.75 Å", "Se": "2 Si at 2.28 Å (101° apart)", "S": "2 Si at 2.17 Å (104° apart)"}, "shortest_distances_of_other_pairs_Å": {"Si–Si": 3.41}, "lowest_mixture_of_other_formulas": [{"formula": "H2", "space_group": "I4/mmm", "share_of_atoms": 0.4, "formation_energy_eV_per_atom": -0.004, "structure_is_from": "the Materials Project"}, {"formula": "SiS2", "space_group": "P2_1/c", "share_of_atoms": 0.3, "formation_energy_eV_per_atom": -0.753, "structure_is_from": "the Materials Project"}, {"formula": "SiSe2", "space_group": "P2_1/c", "share_of_atoms": 0.3, "formation_energy_eV_per_atom": -0.504, "structure_is_by_analogy": true}], "energy_above_that_mixture_meV_per_atom": 57}, "notes_on_the_results": {"notes": ["Through its 2 Se and 2 S, Si shares corners with 4 Si (Si–S/Se–Si 101 to 104°).", "The strongest bonds, judged by their lengths, form layers and separate H₂ groups, and the shortest contact between those is H–H at 2.97 Å. That joins two of one kind of part, and not parts of different kinds.", "The formation energy is relative to diamond Si, H₂ molecules, trigonal Se and orthorhombic S₈.", "The SiS₂ in the mixture lies 7 meV per atom below a measured form, which is in space group Ibam (COD 1010272).", "The SiSe₂ in the mixture lies 15 meV per atom below a measured form, which is in space group Ibam (COD 2107125).", "No moments survive from a start with parallel spins.", "The band gap is indirect, from the zone-boundary point k = (0, 0.5, 0) to the zone-boundary point k = (0, 0, 0.5). The least direct gap lies at the zone-boundary point k = (0, 0.5, 0). Here k is in the reciprocal axes of the conventional cell.", "At its size, the gap in r²SCAN+rVV10 is typically 20 to 40% too narrow, by our tests, and can be under half the real one."]}, "run_times": {"relaxation_and_ground_state": ["The learned potential PET-MAD, first guess at the structure, which DFT may not use (5 atoms): 12 s on 4 vCPUs (AMD EPYC).", "r²SCAN+rVV10 single point (5 atoms, 112 k-points, spin-polarised): 25 s on 4 vCPUs (Intel Xeon).", "r²SCAN+rVV10 relaxation, 3 runs (5 atoms): from 8 s (120 k-points, 5 steps) to 17 s (432 k-points, 4 steps) on 16 vCPUs (Intel Xeon), summing to 42 s.", "r²SCAN+rVV10 single point with band energies (5 atoms, 120 k-points, bands at 335 k-points): 6 s on 16 vCPUs (Intel Xeon).", "r²SCAN+rVV10 single point with band energies, 2 runs (5 atoms, 120 k-points): 12 s (bands at 15 k-points) and 14 s (bands at 55 k-points) on 4 vCPUs (Intel Xeon).", "Together these used 17 vCPU-minutes."]}}